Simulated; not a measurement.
{"formula": "Y3RhIr2InSn2", "space_group": "Amm2", "property": "optical response and colour of a metal", "method": {"name": "r²SCAN", "program": "dft", "known_error": "In our tests on 21 metals, its reflectance near 633 nm missed the measured one by 4 percentage points in the median, but by 19 to 28 in copper, TiN and AuAl₂, and in an earlier test by 38 in VN."}, "notes": ["The spectrum is that of independent particles, without local fields or spin–orbit coupling. The free electrons' damping isn't calculated, but taken as 0.1 eV. The transitions between bands are smeared by 0.1 eV, and their lifetimes, which would smooth peaks and dips, are left out.", "A reflectance is a flat surface's at normal incidence, and the colour is that of its mirror reflection in daylight. They and ε are means over polarisations. The film is free-standing and has that mean ε, and the sunlight is AM1.5G. The sphere is far smaller than the wavelength, and a value for a range is a mean over photon energy. The dip is the lowest clear local minimum from 390 to 750 nm, and its place is only rough.", "The lowest plasmon is taken as the first energy at which ε₁ rises through zero with an ε₂ under 2, or under 5 if that zero is sharp. The strongest peak of energy loss can lie far higher. Over 8 eV ε₁ often grazes zero, so the plasmon can be many eV wide, and another zero could have counted. Its energy hasn't been tested against measurement."], "values": {"unscreened_plasma_energy_of_free_electrons_eV": 3.42, "least_unscreened_plasma_energy_over_polarisations_eV": 2.82, "polarisation_of_plasmon_and_onset": "along a", "lowest_plasmon_eV": 14.44, "interband_onset_eV": null, "reflectance_percent": {"450 nm": 49, "550 nm": 47, "633 nm": 42, "650 nm": 41}, "permittivity_at_633_nm": {"ε1": 5.5, "ε2": 13}, "dip_in_reflectance": {"wavelength_nm": 650, "reflectance_percent": 41}, "interband_ε2": {"0.5 eV": 50, "0.75 eV": 30, "1 eV": 31, "1.25 eV": 18, "1.5 eV": 20, "2 eV": 13, "3 eV": 14, "5 eV": 9.5}, "colour_CIELAB": {"L*": 74, "a*": -3, "b*": -2, "C*": 4}, "sunlight_absorbed_by_an_opaque_piece_percent": 47, "daylight_through_a_10_nm_film_percent": 27, "width_of_hyperbolic_range_eV": 0.0, "absorption_of_a_small_sphere_in_water_um2_per_um3": {"400 to 700 nm": 14, "700 to 1350 nm": 6.8}, "mean_interband_ε2_from_800_to_2500_nm": 28}, "structure": {"cell": {"a": 3.852, "b": 13.015, "c": 7.554}, "sites": [["Y", "2a", 0, 0, 0], ["Y", "4d", 0, 0.2041, 0.388], ["Rh", "2a", 0, 0, 0.5977], ["Ir", "4e", 0.5, 0.1684, 0.0882], ["In", "2b", 0.5, 0, 0.3321], ["Sn", "4e", 0.5, 0.1291, 0.7207]], "relaxed_in": "r²SCAN", "starting_structure": "a calculated one from the Open Quantum Materials Database"}, "ground_state": {"method": "r²SCAN", "program": "dft", "energy_above_hull_meV_per_atom": 4, "magnetic_order": "none"}, "notes_on_the_results": {"notes": ["The free electrons' plasma energy is 3.42 eV (4.3 along a, 2.8 along b and 3.0 along c). The plasmon is given for light polarised along a, where the crystal conducts best. That polarisation's ε₁ first rises through zero at 1.43 eV, but with an ε₂ of 19 that is too damped to count as a plasmon. The lowest zero that is sharp, or has little loss, is the plasmon at 14.44 eV.", "Up to 8 eV, the mean ε₂ of the transitions between bands has a local peak of 18 at 2.4 eV. For light polarised along a, the ε₂ of the transitions between bands is already over 1 at 0.3 eV, the lowest energy that is looked at, so no onset is given. A clear window, in which it stays under 1 just above the plasmon, is looked for only where the plasmon lies under 5 eV.", "At 633 nm, by axis, ε is 1.6 + 16i along a, 8.7 + 12i along b and 6.2 + 11i along c. Depending on the polarisation, it reflects 48% along a, 40% along b and 37% along c, a contrast of 11 points.", "Between 0.5 and 5 eV, a small sphere of it in water absorbs with its most prominent peak at 1.81 eV, where its cross-section for each volume is 13 μm² per μm³ and ε is 1.3 + 11i for the polarisation that absorbs most. By 5 eV that cross-section has risen further, to 54. The sphere's plasmon needs ε₁ near −3.5 and a small ε₂.", "From 2.73 eV to 4.25 eV, ε₁ is negative for one polarisation and positive for another, and that is the widest of several such stretches. But to count as hyperbolic it has to be larger in size than ε₂ in both, and no such range is 0.05 eV wide. Within that stretch it comes nearest at 3.36 eV, where ε is −1.9 + 12i along a, 2.0 + 13i along b and 2.2 + 14i along c."]}, "run_times": {"this_property": ["r²SCAN single point with independent-particle optics (9 atoms, 360 k-points, 90-point k-mesh for the optics, 151 bands, k·p interpolation between the k-points): 1.9 min on 4 vCPUs (AMD EPYC)."]}}